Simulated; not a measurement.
{"formula": "LaB6", "space_group": "Pm-3m", "property": "relaxed structure and ground state", "method": {"name": "BEEF-vdW", "program": "VASP 6.6.1", "in_general": "The crystal is relaxed with density functional theory in VASP, a plane-wave PAW code, using BEEF-vdW, a nonlocal van der Waals functional that was trained on molecules, solids and surfaces, with spin. DFT starts from a learned potential's guess (PET-MAD or PET-OMat) where that lies near the starting structure, and from the starting structure too where the guess goes far. A few collinear magnetic orders are tried wherever a moment survives, and the relaxation keeps the starting symmetry unless such an order lowers it. All this is at 0 K, for perfectly ordered crystals, without zero-point energy, spin–orbit coupling or a Hubbard U. VASP gives the energies, forces and stresses, and our own optimiser moves the atoms and the cell, with the stress corrected for the finite cutoff."}, "values": {"volume_Å3_per_atom": 10.27, "density_g_per_cm3": 4.71, "formation_energy_eV_per_atom": -0.565, "band_gap_eV": 0.0, "magnetic_order": "none"}, "structure": {"cell": {"a": 4.158}, "sites": [["La", "1a", 0, 0, 0], ["B", "6f", 0.1995, 0.5, 0.5]], "relaxed_in": "BEEF-vdW", "starting_structure": "a measured one from the Crystallography Open Database", "before_relaxation": {"space_group": "Pm-3m", "cell": {"a": 4.157}, "sites": [["La", "1a", 0, 0, 0], ["B", "6f", 0.1985, 0.5, 0.5]]}}, "measured": ["Measured at an unlisted temperature: a = 4.157 Å (source paper unknown; COD 2104747). The relaxed volume is 0.1% larger. In the measured cell, the relaxed fractional coordinates put every atom within 0.01 Å of its measured place."], "notes_on_the_results": {"notes": ["Relaxed LaB₆: space group Pm-3m, 7 atoms in the primitive cell, 10.27 Å³ per atom, 4.71 g/cm³", "Neighbours: La has 24 B at 3.05 Å. B has 5 B (1 at 1.66 and 4 at 1.77 Å) and 4 La at 3.05 Å.", "Formation energy: −0.565 eV per atom, from double hcp La (space group P6_3/mmc) and α-rhombohedral B (space group R-3m).", "Magnetism: no moments survive from a start with parallel spins.", "Band gap (BEEF-vdW): none, so it is a metal. The density of states at the Fermi level, averaged over about 0.1 eV, is 0.13 per eV per atom."]}, "run_times": {"this_calculation": ["VASP, BEEF-vdW single point, 2 runs (7 atoms): 20 s (54 k-points, spin-polarised, light settings) and 25 s (686 k-points) on 16 vCPUs (Intel Xeon).", "The learned potential PET-OMat, finite-difference Hessian to precondition DFT's relaxation (7 atoms): 14 s on 4 vCPUs (AMD EPYC).", "VASP, BEEF-vdW relaxation (7 atoms, 256 k-points, 4 steps): 66 s on 16 vCPUs (AMD EPYC).", "VASP, BEEF-vdW single point with band energies (7 atoms, 686 k-points, bands at 78 k-points): 47 s on 16 vCPUs (AMD EPYC).", "Together these used 43 vCPU-minutes."]}}